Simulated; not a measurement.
{"formula": "La3CoIn", "space_group": "Pm-3m", "property": "electric field gradients and quadrupole couplings", "method": {"name": "r²SCAN", "program": "dft", "known_error": "In our tests on 74 crystals, 83 quadrupole couplings of various elements lay typically 10% from the measured ones, and within 25% four times in five, though small ones can be far off."}, "notes": ["The gradients are for atoms at rest. Vzz is the tensor's principal value of largest size. A coupling is the size of eQVzz/h, for the isotope's tabulated quadrupole moment Q (Stone, IAEA, INDC(NDS)-0833, 2021).", "Spin–orbit coupling is left out, which can move the gradients at and beside In. In our tests it moved some heavy elements' by next to nothing, and Bi's in Bi₂Se₃ by over half.", "The remaining notes are on the crystal's structure and ground state.", "r²SCAN puts the magnetic metals Cr, Fe and Co too low in energy beside many of their compounds, so one that has been made can seem unstable, most of all where that element is among its competing phases."], "caution": "The crystal's structure or ground state is in some doubt; see the notes after the results.", "structure": {"cell": {"a": 5.302}, "sites": [["La", "3c", 0, 0.5, 0.5], ["Co", "1b", 0.5, 0.5, 0.5], ["In", "1a", 0, 0, 0]], "relaxed_in": "r²SCAN", "starting_structure": "a calculated one from the Open Quantum Materials Database"}, "values": {"sites": {"La": {"Vzz_1e21_V_per_m2": 19.1, "asymmetry": 0.0, "Vzz_axis": "along ⟨100⟩ (towards a neighbouring Co)", "isotope": "139La", "quadrupole_coupling_size_MHz": 95.3, "highest_NQR_line_MHz": 20.4}, "Co": {"Vzz_1e21_V_per_m2": 0.0}, "In": {"Vzz_1e21_V_per_m2": 0.0}}}, "ground_state": {"method": "r²SCAN", "program": "dft", "energy_above_hull_meV_per_atom": 38, "magnetic_order": "none"}, "notes_on_the_results": {"notes": ["Among the atoms of La, Vzz lies along 3 different directions.", "The remaining notes are on the crystal's structure and ground state.", "Another structure of this formula, one built by analogy with a form of La₃CoTl, in space group P6_3/mmc, lies 37 meV per atom below the crystal."]}, "run_times": {"this_property": ["r²SCAN single point with electric field gradients, 2 runs (5 atoms): 21 s (1,372 k-points) and 23 s (2,916 k-points) on 4 vCPUs (Intel Xeon)."]}}